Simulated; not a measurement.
{"formula": "Ba2TiS4", "space_group": "P2_1/c", "property": "refractive index and optical absorption", "method": {"name": "r²SCAN+rVV10 by independent particles, moved to HSE06's gap, without excitons, local fields, phonons or spin–orbit coupling", "program": "dft", "known_error": "In our tests on 54 crystals with direct gaps over 1.2 eV, it missed the refractive index measured below the gap by 3% on average, while Abbe numbers were about a quarter too high, and absorption near the edge was often only half the measured."}, "notes": ["The onsets share the error of HSE06's gap. In our tests on 150 semiconductors to which it gave 1 to 4 eV, HSE06 missed the measured gap by 0.3 eV on average, and was up to about 1 eV too narrow in ionic ones.", "Coordinates of k are in the reciprocal axes of the conventional cell.", "The remaining notes are on the crystal's structure and ground state.", "The gap in r²SCAN+rVV10 is typically 20 to 30% too narrow, by our tests."], "values": {"refractive_index_at_long_wavelengths": 2.31, "electronic_permittivity": 5.32, "refractive_index_at_589_nm": 2.45, "refractive_index_at_589_nm_by_polarisation": {"at 23° from a": 2.43, "along b": 2.46, "at 46° from c": 2.47}, "birefringence_at_long_wavelengths": 0.031, "birefringence_at_589_nm": 0.033, "abbe_number": 11, "onset_of_direct_absorption_at_1_per_μm_eV": 3.28, "onset_above_band_gap_eV": 0.07, "onset_of_direct_absorption_at_10_per_μm_eV": 3.58, "direct_absorption_at_589_nm_per_μm": 0, "efficiency_of_an_ideal_solar_cell_0.5_μm_thick_by_direct_absorption_percent": 2.4}, "structure": {"cell": {"a": 8.435, "b": 8.291, "c": 11.982, "beta": 113.19}, "sites": [["Ba", "4e", 0.0426, 0.2106, 0.3517], ["Ba", "4e", 0.4212, 0.1273, 0.1645], ["Ti", "4e", 0.2949, 0.692, 0.9898], ["S", "4e", 0.0934, 0.6152, 0.4375], ["S", "4e", 0.2413, 0.0037, 0.604], ["S", "4e", 0.2769, 0.5969, 0.8104], ["S", "4e", 0.4433, 0.1946, 0.9077]], "relaxed_in": "r²SCAN+rVV10", "starting_structure": "a calculated one from the Open Quantum Materials Database"}, "ground_state": {"method": "r²SCAN+rVV10", "program": "dft", "energy_above_hull_meV_per_atom": 13, "magnetic_order": "none"}, "notes_on_the_results": {"notes": ["Every transition is moved up by 0.69 eV, which makes the least direct gap 3.22 eV, as in HSE06. That is also its band gap, to within 0.02 eV.", "The transition across r²SCAN+rVV10's least direct gap, at a point near k = (0, 0.4, 0), is weak: its Kane energy 2|p|²/m is 0.12 eV, as a mean over polarisations. The first transition at that point whose mean Kane energy is 1 eV or more lies 1.11 eV higher.", "Some polarisation reaches 1 per μm at 3.23 eV, and at 3.42 eV all of them do, a spread of 0.19 eV. The first polarisation lies at 5° from a and the last perpendicular to the ab plane, 83° apart.", "Up to 10 eV, the mean ε₂, smoothed by 0.1 eV, has peaks of 6.8 at 4.6 eV and 6.0 at 7.4 eV.", "The remaining notes are on the crystal's structure and ground state.", "The crystal lies 13 meV per atom above another structure of this formula, a measured one (COD 1530516) in space group Pnma."]}, "run_times": {"this_property": ["HSE06 single point with band energies (28 atoms, 12 k-points, bands at 8 k-points): 53 s on 32 vCPUs (Intel Xeon).", "r²SCAN+rVV10 single point with independent-particle optics (28 atoms, 24 k-points, 309 bands, k·p interpolation between the k-points): 50 s on 16 vCPUs (AMD EPYC).", "r²SCAN+rVV10 single point with independent-particle optics (28 atoms, 24 k-points, 1 k-point for the optics, 119 empty bands): 43 s on 16 vCPUs (Intel Xeon).", "Together these used 53 vCPU-minutes."]}}